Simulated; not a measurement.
{"formula": "La(BH4)3", "space_group": "Fm-3c", "property": "refractive index and optical absorption", "method": {"name": "r²SCAN by independent particles, moved to HSE06's gap, without excitons, local fields, phonons or spin–orbit coupling", "program": "dft", "known_error": "In our tests on 54 crystals with direct gaps over 1.2 eV, it missed the refractive index measured below the gap by 3% on average, while Abbe numbers were about a quarter too high, and absorption near the edge was often only half the measured."}, "notes": ["r²SCAN misplaces the f levels of La, so the transitions from or to them are unreliable.", "The onsets share the error of HSE06's gap. In our tests on 19 crystals other than halides to which it gave over 6 eV, HSE06 missed the measured gap, mostly an edge of absorption, by 0.65 eV on average, and was usually too narrow.", "The remaining notes are on the crystal's structure and ground state.", "The gap in r²SCAN is typically 20 to 30% too narrow, by our tests."], "caution": "Some of these results are doubtful; see the notes after them.", "structure": {"cell": {"a": 11.667}, "sites": [["La", "8b", 0, 0, 0], ["B", "24c", 0.25, 0, 0], ["H", "96i", 0, 0.0873, 0.1917]], "relaxed_in": "r²SCAN", "starting_structure": "a calculated one from the Open Quantum Materials Database"}, "values": {"refractive_index_at_long_wavelengths": 1.57, "electronic_permittivity": 2.48, "refractive_index_at_589_nm": 1.6, "abbe_number": 34, "onset_of_direct_absorption_at_1_per_μm_eV": 6.08, "onset_above_band_gap_eV": 0.0, "onset_of_direct_absorption_at_10_per_μm_eV": 6.15, "direct_absorption_at_589_nm_per_μm": 0, "efficiency_of_an_ideal_solar_cell_0.5_μm_thick_by_direct_absorption_percent": 0.0}, "ground_state": {"method": "r²SCAN", "program": "dft", "energy_above_hull_meV_per_atom": 0, "magnetic_order": "none"}, "notes_on_the_results": {"notes": ["Every transition is moved up by 0.76 eV, which makes the least direct gap 6.08 eV, as in HSE06. That is also its band gap.", "The transition across r²SCAN's least direct gap, at Γ, is allowed: its Kane energy 2|p|²/m is 1.33 eV, as a mean over polarisations. Several states lie at each end, and the Kane energy is summed over those at one end.", "Up to 13 eV, the mean ε₂, smoothed by 0.1 eV, has 5 peaks, of which the lowest in energy and the most prominent are 3.2 at 6.4 eV, 3.4 at 7.9 eV, 2.8 at 9.1 eV and 2.6 at 11.5 eV.", "Spin–orbit coupling, which is left out, narrows the band gap by 0.06 eV, and may move the onsets by as much.", "The remaining notes are on the crystal's structure and ground state.", "The crystal's relaxation began in space group R-3c with 32 atoms in the primitive cell, and ended within 0.03 Å of the higher symmetry of space group Fm-3c."]}, "run_times": {"this_property": ["HSE06 single point with band energies (32 atoms, 16 k-points, bands at 3 k-points): 22 s on 16 vCPUs (Intel Xeon).", "r²SCAN single point with independent-particle optics (32 atoms, 50 k-points, 145 bands, k·p interpolation between the k-points): 58 s on 4 vCPUs (Intel Xeon).", "r²SCAN single point with independent-particle optics (32 atoms, 50 k-points, 1 k-point for the optics, 82 empty bands): 21 s on 4 vCPUs (Intel Xeon).", "Together these used 11 vCPU-minutes."]}}